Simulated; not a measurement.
{"property": "formation energy and charge levels of a defect in a 2D semiconductor or insulator", "host": "monolayer MoSe₂ (2H)", "formula": "MoSe2", "defect": "Sn on a site of Se", "symbol": "Sn_Se", "series": ["Atoms on a site of Se, in monolayer MoSe₂, with what is put in changing", "Monolayers with Sn on the site of an anion, with the host changing"], "method": "Plane-wave PAW DFT in our DFT code, on a free-standing monolayer that repeats only in its plane, with no symmetry and no vibrations. r²SCAN+rVV10 made 69 rough relaxations in a cell of 48 sites at one k-point, from different sites, remade bonds, random moves and net spins, and from the lowest neutral shapes among 120 relaxations in the learned potential PET-MAD and in another. r²SCAN+rVV10 relaxed the lowest few at each charge in the main cell of 108 sites at Γ, and HSE06, which has no dispersion here, relaxed the lowest few of those, and each charge's shape at the next. r²SCAN+rVV10 also tried HSE06's lowest. rev-vdW-DF2 relaxed only r²SCAN+rVV10's lowest, or failing that HSE06's. Each of these three functionals has its own lattice, which is held. Forces were brought under 0.025 eV/Å. The charges from −2 to +2 were tried. The screened hybrid is a single point on HSE06's structure. It is r²SCAN with a share of exact exchange that follows the sheet's calculated screening, from 6% at short range to 100% at long range. Spin–orbit coupling is only in the values that name it, which are single points with any moment along the normal. Each listed charge's lowest state in the main cell was tested by our DFT code's search for lower electronic states. A charged cell is corrected to a lone defect by our own form of the dielectric-slab correction (after Komsa and others, Phys. Rev. X 4, 031044), with r²SCAN+rVV10's static polarisabilities and the far atoms' potentials.", "lab_check_and_known_error": "This kind missed its lab check for levels, sites and ionisation energies, and passed it for the type of doping. The levels were measured by tunnelling in Mo and W dichalcogenides on substrates, while these sheets are free, and are themselves uncertain by 0.1 to 0.35 eV. With spin–orbit shifts added, HSE06's one-electron levels missed 21 measured depths by 0.30 eV on average (14% of the gap, against a mark of 10%), mostly by being shallower, and ordered 87% of clearly different pairs rightly. Its charge transition levels missed 12 by 0.29 eV (15%), the screened hybrid's by 0.27 (14%), and both ordered only 55% rightly. HSE06 had the measured type of doping in 24 of 26 cases, and the site, shape or spin in 10 of 14, some of them measured on thicker crystals, and two hosts' ionisation energies missed by 3% on average. Before doubtful measurements were set aside those were 25 of 29, 10 of 15 and, for three hosts, 6%. No formation energy was checked against a measurement. In r²SCAN+rVV10, and mostly in Mo and W dichalcogenides, a cell about twice as large moved formation energies and levels by 0.02 eV on average (under 1% of the mean energy or gap), though a shallow carrier's can move by 0.2. In that functional VASP repeated 49 formation energies to 0.02 eV on average (0.7% of their mean size), and 99 levels to under 0.01 eV (0.3% of the gap). In 59 cases from across this kind, a search with three times the starts found an HSE06 state that was over 0.1 eV lower (4% of a typical gap) at 10 of 195 charges, by up to 0.85 eV, though at none in a Mo or W dichalcogenide.", "definitions": "A defect counts as named while its guests stay near their sites and no other atom leaves its own by most of a bond. Other defects of the same atoms, such as swaps, weren't searched in full. Charge transition levels are thermodynamic, between the lowest shapes and spins found at each charge, and include the weakly screened energy of charging a sheet in vacuum. Of the band gaps, only the screened hybrid's and G₀W₀'s have that energy too, so a level just beyond another method's edge (a negative depth) can be inside a free sheet's gap. The screened hybrid's depths can be a few tenths of an eV too large, as its gap is mostly wider than G₀W₀'s and lacks spin–orbit coupling. A substrate or a dielectric would narrow the gap, and make donors and acceptors shallower. A carrier spreads over the cell if its mean weight on the outer half of the atoms is over 60% of that on all. A charge that is only such a carrier isn't counted, and a method that doesn't hold a charge has no value for its levels. A defect that is positive at mid-gap acts as a donor, and one that is negative as an acceptor, while a neutral one may still be a deep trap. There two charges are given where a level lies within 0.1 eV, and a neutral defect's spread carrier counts as given up. The screening length is 2π times the in-plane polarisability. One-electron levels are Kohn–Sham eigenvalues above that method's valence band, aligned by the far atoms with no charge correction. They're among the ten bands on either side of the last filled one, less those that spread over the cell. Without spin or spin–orbit coupling each holds two electrons. HSE06's solid reservoirs have r²SCAN+rVV10's cells, which are scaled to its own minimum unless they hold layers, chains or molecules. In a limit that is rich in one of the host's elements, the monolayer sets the other's, and no further compound is considered. A method in which the monolayer is unstable against its elements has no such limits. Heights count from the bent sheet, and nearest atoms are in Å from the defect's middle, with z along the normal. Moments are Hirshfeld's. A small v is a vacancy.", "notes": ["In r²SCAN+rVV10 the level to the charge +2 lies well inside the valence band, and isn't listed.", "In the screened hybrid the charge -2 is stable over less than 0.15 eV, which is within the method's error."], "host_values": {"lattice_constants_Å": {"HSE06": [3.281], "r²SCAN+rVV10": [3.304], "rev-vdW-DF2": [3.304]}, "bonds_in_HSE06_Å": {"Mo–Se": [2.51]}, "band_gap_eV": {"HSE06": 1.98, "screened hybrid": 2.44, "r²SCAN+rVV10": 1.57, "rev-vdW-DF2": 1.49, "r²SCAN+rVV10 with spin–orbit coupling": 1.46, "G₀W₀ from r²SCAN, on HSE06's structure": 2.18}, "valence_band_from_the_vacuum_eV": {"HSE06": -5.72, "screened hybrid": -5.99, "r²SCAN+rVV10": -5.58, "rev-vdW-DF2": -5.53, "r²SCAN+rVV10 with spin–orbit coupling": -5.48}, "static_screening_length_in_r²SCAN+rVV10_Å": 49.5, "carriers_trapped_by_the_perfect_sheet": {"about": "In the same cells and methods, the sheet with no defect was searched for a pair of holes or of electrons that traps itself, from joined atoms and broken bonds, and in HSE06 for a single carrier, from a few distortions. A positive depth means that they are lower trapped than in the band, and a negative one that the state is metastable. No barrier to trapping was calculated, and none of this was checked against a measurement.", "states": [{"carriers": "an electron", "structure_in_HSE06": "No bond is made or broken. The largest moment is 0.53 μB, on Mo.", "transition": "(0/-1)", "below_the_conduction_band_eV": {"HSE06": -0.29, "screened hybrid": -0.07}}]}, "formation_energy_eV_per_formula_unit": {"HSE06": -2.31, "r²SCAN+rVV10": -2.05, "rev-vdW-DF2": -1.85}}, "formation_energy_when_neutral_eV": {"from α-Sn and solid Se (P3_121)": {"HSE06": 2.78, "r²SCAN+rVV10": 2.79, "rev-vdW-DF2": 2.56}, "on the two limits": "They are lower bounds, since a guest's own compounds with the host's elements may form first, which can raise them by several eV.", "Mo-rich, with Sn from α-Sn": {"HSE06": 1.62, "r²SCAN+rVV10": 1.76, "rev-vdW-DF2": 1.64}, "Se-rich, with Sn from α-Sn": {"HSE06": 2.78, "r²SCAN+rVV10": 2.79, "rev-vdW-DF2": 2.56}}, "charge_with_the_Fermi_level_at_mid_gap": {"HSE06": "0", "screened hybrid": "0", "r²SCAN+rVV10": "0", "rev-vdW-DF2": "0"}, "charges_stable_within_the_gap": {"HSE06": [1, 0, -1], "screened hybrid": [1, 0, -1, -2]}, "charge_transition_levels": [{"transition": "(+1/0)", "from_the_vacuum_eV": {"HSE06": -5.53, "screened hybrid": -5.52, "r²SCAN+rVV10": -5.54, "rev-vdW-DF2": -5.45, "r²SCAN+rVV10 with spin–orbit coupling": -5.54}, "above_the_valence_band_eV": {"HSE06": 0.19, "screened hybrid": 0.46, "r²SCAN+rVV10": 0.04, "rev-vdW-DF2": 0.08, "r²SCAN+rVV10 with spin–orbit coupling": -0.06}, "below_the_conduction_band_eV": {"HSE06": 1.78, "screened hybrid": 1.97, "r²SCAN+rVV10": 1.54, "rev-vdW-DF2": 1.41, "r²SCAN+rVV10 with spin–orbit coupling": 1.52}}, {"transition": "(0/-1)", "from_the_vacuum_eV": {"HSE06": -4.41, "screened hybrid": -4.42, "r²SCAN+rVV10": -4.48, "rev-vdW-DF2": -4.54, "r²SCAN+rVV10 with spin–orbit coupling": -4.48}, "above_the_valence_band_eV": {"HSE06": 1.31, "screened hybrid": 1.57, "r²SCAN+rVV10": 1.1, "rev-vdW-DF2": 0.99, "r²SCAN+rVV10 with spin–orbit coupling": 1.0}, "below_the_conduction_band_eV": {"HSE06": 0.66, "screened hybrid": 0.87, "r²SCAN+rVV10": 0.47, "rev-vdW-DF2": 0.5, "r²SCAN+rVV10 with spin–orbit coupling": 0.47}}, {"transition": "(-1/-2)", "from_the_vacuum_eV": {"HSE06": -3.58, "screened hybrid": -3.58, "r²SCAN+rVV10": -3.65, "rev-vdW-DF2": -3.68, "r²SCAN+rVV10 with spin–orbit coupling": -3.64}, "above_the_valence_band_eV": {"HSE06": 2.14, "screened hybrid": 2.41, "r²SCAN+rVV10": 1.93, "rev-vdW-DF2": 1.85, "r²SCAN+rVV10 with spin–orbit coupling": 1.84}, "below_the_conduction_band_eV": {"HSE06": -0.16, "screened hybrid": 0.03, "r²SCAN+rVV10": -0.36, "rev-vdW-DF2": -0.36, "r²SCAN+rVV10 with spin–orbit coupling": -0.38}, "notes_on_the_results": {"caution": ["In HSE06 and the screened hybrid the perfect sheet's own level for trapped electrons is deeper than this one or within 0.2 eV of it, so in this step the defect holds them little better, if at all."]}}], "agreement_of_the_methods": "HSE06, r²SCAN+rVV10 and rev-vdW-DF2 agree on the sign of the formation energy from the elements, and span 0.23 eV, or 8% of the largest. HSE06, screened hybrid, r²SCAN+rVV10 and rev-vdW-DF2 agree on its charge at mid-gap. From the vacuum, the 4 functionals' (+1/0) levels span 0.09 eV, or 5% of HSE06's gap. From the vacuum, the 4 functionals' (0/-1) levels span 0.13 eV, or 7% of HSE06's gap. From the vacuum, the 4 functionals' (-1/-2) levels span 0.10 eV, or 5% of HSE06's gap.", "states": [{"charge": 1, "method": "HSE06", "net_spin_μB": 1, "structure": "One Sn lies 0.73 Å outwards and 0.07 Å sideways from a site of Se, with 3 Mo at 3.04 Å.", "largest_moments_μB": ["Mo 0.46", "Mo 0.42", "Mo -0.15", "Sn 0.10"], "Bader_charges_e": ["Sn +0.56"], "one_electron_levels_in_the_gap_eV": {"HSE06": ["0.06: up, filled, 63% on Mo, 30% on Se, 8% on Sn", "0.89: up, empty, 58% on Mo, 27% on Se, 14% on Sn", "0.96: down, empty, 57% on Mo, 27% on Se, 15% on Sn", "1.04: down, empty, 56% on Mo, 28% on Se, 16% on Sn"], "r²SCAN+rVV10 with spin–orbit coupling": ["0.01: filled", "0.41: empty", "0.48: empty", "0.54: empty"]}, "charge_correction_eV": 0.74, "nearest_atoms": ["Sn 0.00 0.00 2.31", "Mo 1.60 0.94 -0.11", "Mo -1.52 1.01 -0.12", "Mo 0.10 -1.82 -0.12", "Se 3.24 0.02 1.60", "Se -3.13 0.05 1.60", "Se 1.63 2.81 1.60", "Se -1.53 -2.73 1.60", "Se -1.56 2.85 1.61", "Se 1.68 -2.76 1.60", "Se 0.04 0.03 -1.80"]}, {"charge": 0, "method": "HSE06", "net_spin_μB": 2, "structure": "One Sn lies 0.62 Å outwards from a site of Se, with 3 Mo at 2.97 Å.", "largest_moments_μB": ["Mo 0.52", "Mo 0.52", "Mo 0.52", "Sn 0.20"], "Bader_charges_e": ["Sn +0.45"], "one_electron_levels_in_the_gap_eV": {"HSE06": ["0.16 (×2): up, filled, 60% on Mo, 30% on Se, 9% on Sn", "1.27 (×2): down, empty, 56% on Mo, 27% on Se, 17% on Sn"], "r²SCAN+rVV10 with spin–orbit coupling": ["0.14 (×2): filled", "0.75: empty", "0.79: empty"]}, "nearest_atoms": ["Sn 0.00 0.00 2.22", "Mo 0.00 -1.87 -0.09", "Mo 1.61 0.93 -0.09", "Mo -1.62 0.93 -0.09", "Se -1.61 2.80 1.61", "Se 1.61 -2.79 1.62", "Se 1.61 2.80 1.61", "Se -3.23 0.00 1.61", "Se -1.62 -2.79 1.62", "Se 3.22 0.00 1.61", "Se 0.00 0.00 -1.74"], "next_states_found": [{"higher_by_eV": {"HSE06": 0.12}, "net_spin_μB": 0, "structure": "One Sn lies 0.62 Å outwards and 0.08 Å sideways from a site of Se, with 3 Mo at 2.91 and 3.00 (×2) Å. Its moments are opposed (a broken-symmetry state), so this isn't a true gap between multiplets."}, {"higher_by_eV": {"HSE06": 0.19}, "net_spin_μB": 0, "structure": "One Sn lies 0.63 Å outwards and 0.12 Å sideways from a site of Se, with 3 Mo at 2.93 and 2.99 (×2) Å."}]}, {"charge": -1, "method": "HSE06", "net_spin_μB": 1, "structure": "One Sn lies 0.53 Å outwards and 0.05 Å sideways from a site of Se, with 3 Mo at 2.89 and 2.91 (×2) Å.", "largest_moments_μB": ["Mo 0.45", "Mo 0.44", "Mo -0.12", "Sn 0.08"], "Bader_charges_e": ["Sn +0.33"], "one_electron_levels_in_the_gap_eV": {"HSE06": ["0.41: up, filled, 60% on Mo, 29% on Se, 10% on Sn", "0.51: up, filled, 59% on Mo, 27% on Se, 14% on Sn", "0.03: down, filled, 46% on Sn, 37% on Mo, 16% on Se", "0.68: down, filled, 58% on Mo, 27% on Se, 15% on Sn", "1.47: down, empty, 58% on Mo, 26% on Se, 16% on Sn"], "r²SCAN+rVV10 with spin–orbit coupling": ["0.39: filled", "0.48: filled", "0.58: filled", "0.96: empty"]}, "charge_correction_eV": 0.74, "nearest_atoms": ["Sn 0.00 0.00 2.15", "Mo -0.10 -1.89 -0.06", "Mo -1.69 0.86 -0.06", "Mo 1.62 0.94 -0.05", "Se 1.56 -2.80 1.62", "Se -1.65 2.75 1.62", "Se -3.30 -0.05 1.63", "Se -1.70 -2.83 1.63", "Se 1.61 2.80 1.63", "Se 3.23 -0.01 1.63", "Se -0.03 -0.02 -1.69"]}, {"charge": -2, "method": "HSE06", "net_spin_μB": 0, "structure": "One Sn lies 0.43 Å outwards from a site of Se, with 3 Mo at 2.85 Å.", "Bader_charges_e": ["Sn +0.21"], "one_electron_levels_in_the_gap_eV": {"HSE06": ["0.41: filled, 49% on Sn, 34% on Mo, 17% on Se", "0.79 (×2): filled, 60% on Mo, 26% on Se, 14% on Sn"], "r²SCAN+rVV10 with spin–orbit coupling": ["0.33 (×2): filled", "0.72 (×2): filled", "0.76 (×2): filled"]}, "charge_correction_eV": 2.97, "nearest_atoms": ["Sn 0.00 0.00 2.06", "Mo -1.66 0.96 -0.04", "Mo 0.00 -1.92 -0.04", "Mo 1.66 0.96 -0.04", "Se -1.63 2.82 1.64", "Se 1.63 -2.82 1.64", "Se 3.26 0.00 1.64", "Se 1.63 2.82 1.64", "Se -3.26 0.00 1.64", "Se -1.63 -2.82 1.64", "Se 0.00 0.00 -1.64"]}], "lowest_neutral_shapes_of_the_search": [{"method": "r²SCAN+rVV10, roughly, in the small cell", "above_the_lowest_eV": 0.0, "net_spin_μB": 2, "structure": "One Sn lies 0.61 Å outwards from a site of Se, with 3 Mo at 2.97 Å."}, {"method": "r²SCAN+rVV10, roughly, in the small cell", "above_the_lowest_eV": 0.96, "net_spin_μB": 0, "structure": "One Sn lies 0.09 Å inwards from a site of Se, with 3 Mo at 2.63 Å and 1 Se at 3.00 Å."}], "run_times": ["r²SCAN+rVV10 single point in our DFT code (48 atoms): 16 s on 4 vCPUs (AMD EPYC).", "r²SCAN+rVV10 rough relaxations of the search, up to eight in turn, in our DFT code, 16 runs (48 atoms): 47 to 1,304 s each on 4 vCPUs (AMD EPYC).", "relaxations with a learned potential, and not DFT (48 atoms): 7 s on one shared H100.", "relaxations with the learned potential PET-MAD, and not DFT (48 atoms): 85 s on 16 vCPUs (AMD EPYC).", "r²SCAN+rVV10 single point in our DFT code, 6 runs (108 atoms): 37 to 143 s each on 16 vCPUs (AMD EPYC, Intel Xeon).", "r²SCAN+rVV10 relaxation in our DFT code, 9 runs (108 atoms): 89 to 198 s each on 16 vCPUs (AMD EPYC).", "HSE06 single point in our DFT code (108 atoms): 18 s on one H200.", "HSE06 relaxation in our DFT code, 6 runs (108 atoms): 17 to 28 s each on one H200.", "HSE06 search for a lower electronic state in our DFT code, 4 runs (108 atoms): 45 to 70 s each on one H200.", "r²SCAN+rVV10 search for a lower electronic state in our DFT code, 5 runs (108 atoms): 314 to 1,153 s each on 16 vCPUs (AMD EPYC).", "screened hybrid single point in our DFT code (108 atoms): 23 s on one H200.", "screened hybrid single point with a search for a lower electronic state in our DFT code, 4 runs (108 atoms): 54 to 123 s each on one H200.", "rev-vdW-DF2 single point in our DFT code (108 atoms): 30 s on 16 vCPUs (AMD EPYC).", "rev-vdW-DF2 relaxation with a search for a lower electronic state in our DFT code, 4 runs (108 atoms): 66 to 323 s each on 16 vCPUs (AMD EPYC).", "r²SCAN+rVV10 spin–orbit single point in our DFT code (108 atoms): 14 s on one H200.", "r²SCAN+rVV10 spin–orbit single point with a search for a lower electronic state in our DFT code, 4 runs (108 atoms): 19 to 46 s each on one H200."]}